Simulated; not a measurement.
{"formula": "PrCd3P3", "space_group": "P6_3/mmc", "property": "shifts of the vibrations at Γ with pressure", "method": {"name": "harmonic modes at Γ, from force constants by perturbation theory in r²SCAN, in cells with 2% less and more volume, with the shape and atoms relaxed", "program": "Our DFT code, with our own scripts for the modes and their slopes", "known_error": "In our tests on 14 insulators without moments, half of 62 measured slopes, all under 10 cm⁻¹ per GPa, were met within 0.4, and nine in ten within 1.1."}, "notes": ["A Grüneisen parameter is −d ln ν/d ln V, and a slope is that times the frequency over the bulk modulus, both at zero pressure and 0 K.", "Under 50 cm⁻¹ neither a Grüneisen parameter nor a slope counts as a value, since a small error in the forces can change them much.", "In our tests, two codes' Grüneisen parameters differed by up to 0.15 for lines above 170 cm⁻¹, and mostly by up to 0.4 for those from 90 to 150, and none under 90 was compared. For a line near 90 cm⁻¹ that pressure softens fast, they were −5.9 and −4.4.", "Polar modes are taken at their transverse frequencies.", "Our tests of these vibrations against measurement had no crystal with a partly filled 4f shell in the core.", "The remaining notes are on the crystal's structure and ground state.", "Pr is calculated as trivalent, with its 4f electrons held in the core, so their moment and levels are left out. Its PAW file is pslibrary's, regenerated with an added f projector that was set by agreement with VASP."], "caution": "Some of these results are doubtful; see the notes after them.", "values": {"highest_mode_slope_cm-1_per_GPa": 8.1, "highest_mode_gruneisen_parameter": 1.76, "least_gruneisen_parameter_of_modes_from_50_cm-1": 0.4, "modes": [{"frequency_cm-1": 11, "symmetry": "E2g", "allowed_in": "Raman", "gruneisen_parameter": null, "slope_cm-1_per_GPa": null, "kinetic_energy_and_motion": "Cd 77%, P 23%"}, {"frequency_cm-1": 12, "symmetry": "E1u", "allowed_in": "infrared", "gruneisen_parameter": null, "slope_cm-1_per_GPa": null, "kinetic_energy_and_motion": "Cd 73%, P 21%"}, {"frequency_cm-1": 26, "symmetry": "E2u", "allowed_in": "neither Raman nor infrared", "gruneisen_parameter": null, "slope_cm-1_per_GPa": null, "kinetic_energy_and_motion": "Cd 51%, Pr 36%"}, {"frequency_cm-1": 39, "symmetry": "A2u", "allowed_in": "infrared", "gruneisen_parameter": null, "slope_cm-1_per_GPa": null, "kinetic_energy_and_motion": "Cd 88%"}, {"frequency_cm-1": 41, "symmetry": "B1g", "allowed_in": "neither Raman nor infrared", "gruneisen_parameter": null, "slope_cm-1_per_GPa": null, "kinetic_energy_and_motion": "Cd 100%"}, {"frequency_cm-1": 58, "symmetry": "E2g", "allowed_in": "Raman", "gruneisen_parameter": 1.8, "slope_cm-1_per_GPa": 1.6, "kinetic_energy_and_motion": "Cd 94%"}, {"frequency_cm-1": 64, "symmetry": "E1g", "allowed_in": "Raman", "gruneisen_parameter": 1.6, "slope_cm-1_per_GPa": 1.5, "kinetic_energy_and_motion": "Cd 94%"}, {"frequency_cm-1": 71, "symmetry": "B2u", "allowed_in": "neither Raman nor infrared", "gruneisen_parameter": 2.0, "slope_cm-1_per_GPa": 2.1, "kinetic_energy_and_motion": "Pr 60%, Cd 24%, P 17%"}, {"frequency_cm-1": 77, "symmetry": "B1g", "allowed_in": "neither Raman nor infrared", "gruneisen_parameter": 0.4, "slope_cm-1_per_GPa": 0.5, "kinetic_energy_and_motion": "Cd 86%"}, {"frequency_cm-1": 83, "symmetry": "E1u", "allowed_in": "infrared", "gruneisen_parameter": 2.4, "slope_cm-1_per_GPa": 3.0, "kinetic_energy_and_motion": "Pr 64%, Cd 36%"}, {"frequency_cm-1": 84, "symmetry": "E2u", "allowed_in": "neither Raman nor infrared", "gruneisen_parameter": 2.3, "slope_cm-1_per_GPa": 2.9, "kinetic_energy_and_motion": "Pr 59%, Cd 41%"}, {"frequency_cm-1": 122, "symmetry": "A2u", "allowed_in": "infrared", "gruneisen_parameter": 0.9, "slope_cm-1_per_GPa": 1.6, "kinetic_energy_and_motion": "Pr 51%, Cd 39%"}, {"frequency_cm-1": 127, "symmetry": "A1g", "allowed_in": "Raman", "gruneisen_parameter": 1.7, "slope_cm-1_per_GPa": 3.2, "kinetic_energy_and_motion": "Cd 96%"}, {"frequency_cm-1": 144, "symmetry": "B2u", "allowed_in": "neither Raman nor infrared", "gruneisen_parameter": 1.3, "slope_cm-1_per_GPa": 2.7, "kinetic_energy_and_motion": "Cd 74%, Pr 26%"}, {"frequency_cm-1": 184, "symmetry": "A2u", "allowed_in": "infrared", "gruneisen_parameter": 2.16, "slope_cm-1_per_GPa": 5.9, "kinetic_energy_and_motion": "P 75%, Pr 18%"}, {"frequency_cm-1": 208, "symmetry": "E1u", "allowed_in": "infrared", "gruneisen_parameter": 2.7, "slope_cm-1_per_GPa": 8.4, "kinetic_energy_and_motion": "P 86%; stretches Cd–P"}, {"frequency_cm-1": 208, "symmetry": "E2u", "allowed_in": "neither Raman nor infrared", "gruneisen_parameter": 2.7, "slope_cm-1_per_GPa": 8.4, "kinetic_energy_and_motion": "P 87%; stretches Cd–P"}, {"frequency_cm-1": 244, "symmetry": "E2g", "allowed_in": "Raman", "gruneisen_parameter": 1.99, "slope_cm-1_per_GPa": 7.2, "kinetic_energy_and_motion": "P 94%; stretches Cd–P"}, {"frequency_cm-1": 244, "symmetry": "E1g", "allowed_in": "Raman", "gruneisen_parameter": 1.99, "slope_cm-1_per_GPa": 7.2, "kinetic_energy_and_motion": "P 94%; stretches Cd–P"}, {"frequency_cm-1": 247, "symmetry": "B1g", "allowed_in": "neither Raman nor infrared", "gruneisen_parameter": 0.87, "slope_cm-1_per_GPa": 3.2, "kinetic_energy_and_motion": "P 96%"}, {"frequency_cm-1": 247, "symmetry": "A1g", "allowed_in": "Raman", "gruneisen_parameter": 0.86, "slope_cm-1_per_GPa": 3.2, "kinetic_energy_and_motion": "P 96%"}, {"frequency_cm-1": 250, "symmetry": "B2u", "allowed_in": "neither Raman nor infrared", "gruneisen_parameter": 0.91, "slope_cm-1_per_GPa": 3.4, "kinetic_energy_and_motion": "P 83%"}, {"frequency_cm-1": 299, "symmetry": "A2u", "allowed_in": "infrared", "gruneisen_parameter": 1.77, "slope_cm-1_per_GPa": 7.9, "kinetic_energy_and_motion": "P 91%; stretches Cd–P"}, {"frequency_cm-1": 304, "symmetry": "E1u", "allowed_in": "infrared", "gruneisen_parameter": 1.33, "slope_cm-1_per_GPa": 6.0, "kinetic_energy_and_motion": "P 77%, Cd 23%; stretches Cd–P"}, {"frequency_cm-1": 304, "symmetry": "E2g", "allowed_in": "Raman", "gruneisen_parameter": 1.33, "slope_cm-1_per_GPa": 6.0, "kinetic_energy_and_motion": "P 77%, Cd 23%; stretches Cd–P"}, {"frequency_cm-1": 311, "symmetry": "B1g", "allowed_in": "neither Raman nor infrared", "gruneisen_parameter": 1.76, "slope_cm-1_per_GPa": 8.1, "kinetic_energy_and_motion": "P 89%; stretches Cd–P"}], "bulk_modulus_GPa": 67, "percent_change_of_axes_for_1_percent_of_volume": {"a": 0.28, "c": 0.44}}, "structure": {"cell": {"a": 4.294, "c": 21.169}, "sites": [["Pr", "2a", 0, 0, 0], ["Cd", "2c", "1/3", "2/3", 0.25], ["Cd", "4f", "1/3", "2/3", 0.6274], ["P", "2d", "1/3", "2/3", 0.75], ["P", "4f", "1/3", "2/3", 0.0792]], "relaxed_in": "r²SCAN", "starting_structure": "a measured one from the Crystallography Open Database"}, "ground_state": {"method": "r²SCAN", "program": "our DFT code", "energy_above_hull_meV_per_atom": 0, "magnetic_order_without_4f_moments": "none"}, "notes_on_the_results": {"notes": ["The lines at 11 and 12 cm⁻¹ would turn imaginary within the range of volume, so their slopes hold only close to the relaxed crystal.", "The lowest frequency is too near zero to tell whether the crystal would distort, since for such a vibration a real one under 20 cm⁻¹ can't be told from an imaginary one.", "In its harmonic spectrum, by frozen waves, a mode at Γ or on the zone's boundary is too soft, beside the calculation's noise, to be sure of its frequency or that it's real.", "The remaining notes are on the crystal's structure and ground state.", "At its size, the gap in r²SCAN is typically 20 to 40% too narrow, by our tests, and can be under half the real one."]}, "run_times": {"this_property": ["Our DFT code, r²SCAN relaxation in a fixed cell, 5 runs (14 atoms, 162 k-points): from 8 s (1 step) to 17 s (2 steps) on 16 vCPUs (AMD EPYC), summing to 68 s.", "Our DFT code, r²SCAN DFPT Γ-point phonons with their ground state, 4 runs (14 atoms): from 6.7 min (98 k-points) to 20 min (432 k-points) on 16 vCPUs (Intel Xeon), summing to 58 min.", "Together these used 16 vCPU-hours."]}}